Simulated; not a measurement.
{"formula": "Ti5Sn2", "space_group": "C2/m", "property": "plasma frequency and Fermi velocity", "method": {"name": "r²SCAN", "program": "The DFT code and BoltzTraP2 26.3.1", "known_error": "In our tests on 28 metals, its plasma frequencies missed the measured ones by 13% in the median and were mostly too high, most of all in the magnets Fe and FeSn, at 1.7 and 2.6 times the measured."}, "notes": ["BoltzTraP2 interpolated the bands from 1190 irreducible k-points. The sums over the Fermi surface are at 300 K, without spin–orbit coupling, averaged over magnetic domains. The plasma frequency is Drude's, unscreened. All electrons are taken to have one mean free path λ, which isn't calculated. Correlations that make electrons heavier are left out.", "These are the figures of the magnetic order that is given, and can change much with that order.", "The remaining notes are on the crystal's structure and ground state.", "r²SCAN can give a metal moments that are too large, or that the real one lacks, and can choose the wrong order."], "caution": "The crystal's structure or ground state is in some doubt; see the notes after the results.", "values": {"plasma_frequency_eV": 1.55, "rms_fermi_velocity_1e5_m_per_s": 1.46, "resistivity_times_mean_free_path_1e-16_ohm_m2": 34.0, "lowest_plasma_frequency_eV": 1.43, "highest_plasma_frequency_eV": 1.67, "resistivity_times_mean_free_path_along_best_axis_1e-16_ohm_m2": 30.7, "resistivity_times_mean_free_path_along_worst_axis_1e-16_ohm_m2": 37.3}, "structure": {"cell": {"a": 9.786, "b": 3.758, "c": 6.989, "beta": 96.17}, "sites": [["Ti", "2a", 0, 0, 0], ["Ti", "4i", 0.1449, 0, 0.4251], ["Ti", "4i", 0.2921, 0, 0.8626], ["Sn", "4i", 0.4217, 0, 0.2772]], "relaxed_in": "r²SCAN", "starting_structure": "a calculated one from the Alexandria database"}, "ground_state": {"method": "r²SCAN", "program": "dft", "energy_above_hull_meV_per_atom": 32, "magnetic_order": "antiferromagnetic"}, "notes_on_the_results": {"notes": ["The plasma frequency is 1.67 eV at 17° from a, 1.53 along b and 1.43 at 17° from the normal to the ab plane, with a root mean square of 1.55. On their own k-mesh, these sums have 0.79 states per eV and atom at the Fermi level.", "The resistivity times λ is 30.7 × 10⁻¹⁶ Ω m² at 8° from a, 34.5 along b and 37.3 at 8° from the normal to the ab plane, with a harmonic mean of 34.0.", "The remaining notes are on the crystal's structure and ground state.", "In its magnetic order, a distortion strains the crystal by up to 0.4% and shifts atoms by up to 0.02 Å, which is averaged out in the structure that is given."]}, "run_times": {"this_property": ["r²SCAN single point with band energies, 6 runs (14 atoms, 384 k-points, spin-polarised): from 72 s (bands at 146 k-points) to 2.2 min (bands at 595 k-points) on 16 vCPUs (AMD EPYC), summing to 11 min.", "BoltzTraP2, band interpolation and Boltzmann transport, 3 runs (14 atoms, 16 bands): from 4 s (146 irreducible k-points) to 8 s (1,190 irreducible k-points) on 4 vCPUs (AMD EPYC), summing to 17 s.", "Together these used 2.9 vCPU-hours."]}}